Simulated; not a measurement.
{"layers_of": "acac", "formula": "C5H7O2", "series": "Only the coverage changes.", "abbreviations": {"acac": "acetylacetonate, C5H7O2"}, "face": "Ru(0001)", "about": "Part of a network of reactions for the thermal atomic layer deposition of Ru on itself. The slab was cut from the crystal at rev-vdW-DF2's lattice (a = 2.711, c = 4.276 Å), and is 6.4 Å thick, with its lowest 50% of atoms held. In rev-vdW-DF2's tests of this slab with Cl, CO and an adatom, a finer k-mesh than the energies' moved an energy of adsorption by up to 0.01 eV (0.5%), a wider cell (where the site was the same) by 0.01 eV (0.6%), and more held layers by 0.07 eV (3.3%), where the percentages are of those energies' mean size.", "method": "Plane-wave PAW DFT in our DFT code. rev-vdW-DF2 made the structures and vibrations, from starts that learned potentials proposed, and r²SCAN+rVV10, optB88-vdW and RPBE are single points on those structures. optB88-vdW is close kin to rev-vdW-DF2, so their agreement shows little. RPBE has no dispersion, so it binds large fragments too weakly, to the slab and to each other. A star marks what is adsorbed. Energies are electronic, with no zero-point energy unless they say so. PET-MAD ran with D3 dispersion. The slab is Ru100, with its lowest 50 atoms held, in a cell of 1.59 nm² by 27.5 Å, with a dipole correction. Its k-mesh is 2×2 shifted for structures and 3×3 shifted for energies, which are extrapolated from a Gaussian smearing of 0.2 eV. Each energy had a search for lower electronic states. rev-vdW-DF2's also tested for a magnet, and the other methods have spin only where it found one. Each layer is the lowest that was found with every copy whole and touching the slab, and with no atom of the slab over about 1.8 Å from its site. It has to repeat with the cell, so an order that doesn't fit is missed. Copies may not come within bonding distance, of about 1.25 single bonds, except by metal, Si or B atoms, or as bare P. Nothing here tests a layer against breaking up, or against a compound of the film. The cell holds only a few copies, and some counts can't pack evenly in it. So where the binding jumps, and by how much, depends on the cell as well as on the ligand. ", "known_errors": ["Against 9 binding energies of H, O and small molecules on Ru, Rh and Ir, derived from measurements, the mean absolute error was 0.33 eV (29% of the mean size) in rev-vdW-DF2, 0.49 (43%) in r²SCAN+rVV10, 0.33 (29%) in optB88-vdW and 0.29 (25%) in RPBE. In rev-vdW-DF2, all of them were too strong. RPBE's error is mostly that of NH₃ and two alkanes, which it binds too weakly or not at all. In rev-vdW-DF2, 7 differences between them of over 0.2 eV (0.61 on average) were 25% off, and 100% had the right sign. So rev-vdW-DF2 missed our pass mark (0.2 eV and 25%, with differences under 50% off and 85% right in sign). Trends between faces are barely tested. No measured case had a halogen, a precursor or a large ligand, or was on Mo or a compound.", "Against the 7 densest layers seen in vacuum on Ru and Rh, the mean absolute error was 0.10 of a layer (17% of the mean size) in rev-vdW-DF2, 0.14 (23%) in r²SCAN+rVV10, 0.10 (17%) in optB88-vdW and 0.08 (14%) in RPBE. Ours end where one more molecule binds by under 30 kT, partly at assumed temperatures, and Cl's and Br's were 56% and 31% too dense in rev-vdW-DF2, though slow sticking may limit the measured ones. Against 2 measured falls of binding with coverage on Ru, the mean absolute error was 0.18 eV (41% of the mean size) in rev-vdW-DF2, 0.15 (34%) in r²SCAN+rVV10, 0.18 (40%) in optB88-vdW and 0.07 (16%) in RPBE. So rev-vdW-DF2 met our pass mark (20% in the layers, and 0.2 eV and 50% in the falls). No measured case was of a large ligand, or on Mo or a compound.", "For 42 random fragments and faces, a search twice as long from another seed differed by 0.010 eV a copy on average over 216 counts (4% of their mean change with coverage), and 0.24 at worst, where no atom of the slab had moved by over 0.8 Å. Where one had, it was 0.037 eV a copy on average over 69 counts (11% of their mean change with coverage), and 0.23 at worst.", "In 54 random cases with no spin in the narrower cells, VASP's r²SCAN+rVV10 gave the changes in a copy's mean energy with coverage within 0.011 eV of this program's on average (2.4% of their mean size), and 0.05 eV at worst."], "search": "At each count the learned potential PET-MAD began 64 to 128 relaxations, of ordered and random arrangements and of changes to the lowest. Another learned potential also ranked the lowest, with short anneals. DFT relaxed up to 5 of each count, and a lower one may exist.", "reaction": "5 CH4(g) + 2 H2O(g) → acac* + 8.5 H2(g)", "how_to_read": "A further copy's energy is the mean for those added since the row before. Structures have z from the clean slab's highest atom, and leave out H. Distances between copies leave out H.", "clean_face_in_rev-vdW-DF2": {"sides_Å": [[13.55, 0.0], [-6.78, 11.74]], "repeats_of_its_smallest_cell": 25, "work_function_eV": 5.29, "highest_atoms_Å": "Ru 0.00 1.57 -2.07; Ru -1.36 3.91 -2.07; Ru -2.71 6.26 -2.07; Ru -4.07 8.61 -2.07; Ru -5.42 10.96 -2.07; Ru 2.71 1.57 -2.07; Ru 1.35 3.91 -2.07; Ru 0.00 6.26 -2.07; Ru -1.36 8.61 -2.07; Ru -2.71 10.96 -2.07; Ru 5.42 1.57 -2.07; Ru 4.06 3.91 -2.07; Ru 2.71 6.26 -2.07; Ru 1.35 8.61 -2.07; Ru 0.00 10.96 -2.07; Ru 8.13 1.57 -2.07; Ru 6.78 3.91 -2.07; Ru 5.42 6.26 -2.07; Ru 4.06 8.61 -2.07; Ru 2.71 10.96 -2.07; Ru 10.84 1.57 -2.07; Ru 9.49 3.91 -2.07; Ru 8.13 6.26 -2.07; Ru 6.77 8.61 -2.07; Ru 5.42 10.96 -2.07; Ru 1.35 0.78 0.00; Ru 0.00 3.13 0.00; Ru -1.36 5.48 0.00; Ru -2.71 7.83 0.00; Ru -4.07 10.17 0.00; Ru 4.06 0.78 0.00; Ru 2.71 3.13 0.00; Ru 1.35 5.48 0.00; Ru 0.00 7.83 0.00; Ru -1.36 10.17 0.00; Ru 6.78 0.78 0.00; Ru 5.42 3.13 0.00; Ru 4.06 5.48 0.00; Ru 2.71 7.83 0.00; Ru 1.35 10.17 0.00; Ru 9.49 0.78 0.00; Ru 8.13 3.13 0.00; Ru 6.78 5.48 0.00; Ru 5.42 7.83 0.00; Ru 4.06 10.17 0.00; Ru 12.20 0.78 0.00; Ru 10.84 3.13 0.00; Ru 9.49 5.48 0.00; Ru 8.13 7.83 0.00; Ru 6.78 10.17 0.00"}, "layers": [{"copies": 1, "per_nm²": 0.6, "each_further_copy_eV": {"rev-vdW-DF2": 3.56, "r²SCAN+rVV10": 3.92, "optB88-vdW": 3.51, "RPBE": 6.29, "range": "2.78 eV, 64% of their mean size (0.41 eV without RPBE)", "signs": "agree"}, "in_rev-vdW-DF2": {"copies_by_their_bonds": {"C to 1 Ru (×2); C to 2 Ru; O to 2 Ru (×2)": 1}, "bonds_to_the_slab_Å": {"C–Ru": "2.15 to 2.49", "O–Ru": "2.14"}, "mean_bader_charge_e": -1.04, "work_function_eV": 4.77, "largest_move_of_a_slab_atom_Å": 0.15, "structure_Å": "C 3.23 4.79 3.03; C 3.38 5.91 2.03; O 2.17 6.53 1.72; C 4.57 6.75 2.12; C 4.70 8.19 2.03; C 5.60 8.89 3.03; O 3.56 8.94 1.72"}}, {"copies": 2, "per_nm²": 1.3, "each_further_copy_eV": {"rev-vdW-DF2": 3.59, "r²SCAN+rVV10": 3.96, "optB88-vdW": 3.52, "RPBE": 6.52, "range": "3.00 eV, 68% of their mean size (0.44 eV without RPBE)", "signs": "agree"}, "mean_of_all_copies_eV": {"rev-vdW-DF2": 3.57, "r²SCAN+rVV10": 3.94, "optB88-vdW": 3.52, "RPBE": 6.41}, "in_rev-vdW-DF2": {"copies_by_their_bonds": {"C to 1 Ru (×2); C to 2 Ru; O to 2 Ru (×2)": 2}, "bonds_to_the_slab_Å": {"C–Ru": "2.15 to 2.52", "O–Ru": "2.14 to 2.17"}, "to_the_nearest_other_copy_Å": "3.16", "mean_bader_charge_e": -1.06, "work_function_eV": 4.42, "largest_move_of_a_slab_atom_Å": 0.16, "structure_Å": "C 3.28 4.76 3.02; C 3.42 5.90 2.03; O 2.20 6.52 1.73; C 4.61 6.73 2.12; C 4.73 8.18 2.03; C 5.65 8.87 3.02; O 3.59 8.92 1.74; C -0.86 7.14 3.00; C -0.73 8.29 2.02; O -1.95 8.90 1.72; C 0.45 9.13 2.12; C 0.59 10.57 2.02; C 1.52 11.26 3.00; O -0.55 11.32 1.72"}}, {"copies": 3, "per_nm²": 1.9, "each_further_copy_eV": {"rev-vdW-DF2": 3.7, "r²SCAN+rVV10": 4.07, "optB88-vdW": 3.6, "RPBE": 6.34, "range": "2.74 eV, 62% of their mean size (0.47 eV without RPBE)", "signs": "agree"}, "mean_of_all_copies_eV": {"rev-vdW-DF2": 3.62, "r²SCAN+rVV10": 3.98, "optB88-vdW": 3.54, "RPBE": 6.39}, "in_rev-vdW-DF2": {"copies_by_their_bonds": {"C to 1 Ru (×2); C to 2 Ru; O to 2 Ru (×2)": 3}, "bonds_to_the_slab_Å": {"C–Ru": "2.15 to 2.50", "O–Ru": "2.14 to 2.15"}, "to_the_nearest_other_copy_Å": "3.79 to 3.80", "mean_bader_charge_e": -1.1, "work_function_eV": 4.08, "largest_move_of_a_slab_atom_Å": 0.13, "structure_Å": "C -7.80 9.78 3.02; C -6.74 9.34 2.03; O -6.81 7.98 1.74; C -5.43 9.97 2.12; C -4.10 9.36 2.03; C -3.06 9.80 3.04; O -4.03 8.01 1.72; C 8.66 0.10 3.04; C 8.81 1.22 2.03; O 7.60 1.83 1.72; C 10.00 2.06 2.12; C 10.11 3.51 2.03; C 11.02 4.21 3.02; O 8.97 4.25 1.74; C 3.56 2.44 3.02; C 3.41 3.57 2.03; O 4.62 4.19 1.74; C 2.21 4.40 2.12; C 2.08 5.85 2.03; C 1.19 6.53 3.04; O 3.22 6.59 1.72"}}, {"copies": 4, "per_nm²": 2.5, "each_further_copy_eV": {"rev-vdW-DF2": 4.5, "r²SCAN+rVV10": 4.74, "optB88-vdW": 4.27, "RPBE": 7.35, "range": "3.08 eV, 59% of their mean size (0.47 eV without RPBE)", "signs": "agree"}, "mean_of_all_copies_eV": {"rev-vdW-DF2": 3.84, "r²SCAN+rVV10": 4.17, "optB88-vdW": 3.72, "RPBE": 6.63}, "in_rev-vdW-DF2": {"copies_by_their_bonds": {"C to 1 Ru (×2); O to 1 Ru (×2)": 2, "C to 1 Ru (×3); O to 1 Ru; O to 2 Ru": 1, "C to 1 Ru; H to 1 Ru (×2); O to 1 Ru (×2)": 1}, "bonds_to_the_slab_Å": {"C–Ru": "2.16 to 2.45", "H–Ru": "1.91 to 2.01", "O–Ru": "2.03 to 2.36"}, "to_the_nearest_other_copy_Å": "2.98 to 3.09", "mean_bader_charge_e": -0.83, "work_function_eV": 3.63, "largest_move_of_a_slab_atom_Å": 0.13, "structure_Å": "C 6.20 5.23 3.60; C 5.31 5.93 2.61; O 4.37 5.23 2.11; C 5.49 7.33 2.33; C 4.36 8.22 2.08; C 4.46 9.62 2.64; O 3.11 7.78 2.00; C 5.91 -0.76 2.89; C 7.20 -0.34 2.22; O 8.06 -1.34 2.03; C 7.61 1.02 2.15; C 9.06 1.39 2.01; C 9.95 1.00 3.17; O 9.20 2.78 1.76; C -3.83 5.62 2.67; C -2.62 6.37 2.21; O -2.74 7.66 2.08; C -1.35 5.68 2.24; C -0.08 6.36 2.16; C 1.15 5.60 2.57; O 0.02 7.66 2.04; C 1.37 -1.09 4.22; C 1.60 -0.77 2.77; O 2.53 -1.38 2.18; C 0.75 0.24 2.11; C 1.18 1.67 2.09; C 2.40 2.09 2.88; O 0.20 2.61 2.06"}}, {"copies": 5, "per_nm²": 3.1, "each_further_copy_eV": {"rev-vdW-DF2": 4.5, "r²SCAN+rVV10": 5.12, "optB88-vdW": 4.09, "RPBE": 6.81, "range": "2.72 eV, 53% of their mean size (1.03 eV without RPBE)", "signs": "agree"}, "mean_of_all_copies_eV": {"rev-vdW-DF2": 3.97, "r²SCAN+rVV10": 4.36, "optB88-vdW": 3.8, "RPBE": 6.66}, "in_rev-vdW-DF2": {"copies_by_their_bonds": {"O to 1 Ru; O to 3 Ru": 1, "C to 1 Ru (×2); O to 1 Ru; O to 2 Ru": 1, "C to 1 Ru (×3); O to 1 Ru; O to 2 Ru": 1, "C to 1 Ru (×2); H to 1 Ru; O to 1 Ru (×2)": 1, "C to 1 Ru; H to 1 Ru; O to 1 Ru (×2)": 1}, "bonds_to_the_slab_Å": {"C–Ru": "2.10 to 2.42", "H–Ru": "1.88 to 2.01", "O–Ru": "2.04 to 2.31"}, "to_the_nearest_other_copy_Å": "2.81 to 3.22", "mean_bader_charge_e": -0.82, "work_function_eV": 3.23, "largest_move_of_a_slab_atom_Å": 0.1, "structure_Å": "C 2.70 3.24 3.55; C 2.75 4.60 2.95; O 2.71 4.64 1.64; C 2.90 5.74 3.73; C 3.02 7.10 3.32; C 3.39 8.12 4.39; O 2.87 7.56 2.15; C 6.75 2.74 4.07; C 6.68 3.32 2.69; O 5.57 3.19 2.10; C 7.79 4.06 2.11; C 7.46 5.56 1.93; C 6.57 6.18 3.00; O 8.63 6.31 1.75; C 6.81 -1.90 2.97; C 7.56 -0.85 2.19; O 6.92 0.33 2.05; C 8.97 -0.95 2.10; C 9.92 0.19 1.96; C 9.94 1.23 3.06; O 11.23 -0.33 1.73; C -6.38 10.07 2.58; C -5.25 10.91 2.05; O -5.48 12.22 2.04; C -3.88 10.40 2.25; C -3.01 11.44 2.79; C -2.70 11.44 4.26; O -2.64 12.44 2.12; C -0.57 4.13 4.34; C -0.75 4.32 2.85; O -0.29 3.36 2.14; C -1.44 5.42 2.23; C -1.84 6.66 2.83; C -1.58 7.02 4.28; O -2.41 7.57 2.16"}}, {"copies": 6, "per_nm²": 3.8, "each_further_copy_eV": {"rev-vdW-DF2": 6.03, "r²SCAN+rVV10": 6.23, "optB88-vdW": 5.73, "RPBE": 9.55, "range": "3.82 eV, 55% of their mean size (0.50 eV without RPBE)", "signs": "agree"}, "mean_of_all_copies_eV": {"rev-vdW-DF2": 4.31, "r²SCAN+rVV10": 4.67, "optB88-vdW": 4.12, "RPBE": 7.15}, "in_rev-vdW-DF2": {"copies_by_their_bonds": {"C to 1 Ru (×2); O to 1 Ru (×2)": 3, "O to 1 Ru (×2)": 1, "O to 1 Ru; O to 3 Ru": 1, "C to 1 Ru; C to 2 Ru; O to 1 Ru; O to 2 Ru": 1}, "bonds_to_the_slab_Å": {"C–Ru": "2.14 to 2.44", "O–Ru": "2.03 to 2.33"}, "to_the_nearest_other_copy_Å": "2.52 to 3.02", "mean_bader_charge_e": -0.75, "work_function_eV": 2.99, "largest_move_of_a_slab_atom_Å": 0.1, "structure_Å": "C -3.75 5.46 2.57; C -2.62 6.30 2.02; O -2.82 7.62 2.01; C -1.26 5.81 2.23; C -0.47 6.89 2.81; C -0.44 6.98 4.31; O 0.00 7.83 2.13; C 9.37 11.46 4.18; C 9.22 10.23 3.29; O 9.55 10.34 2.08; C 8.64 9.10 3.92; C 7.92 8.06 3.32; C 7.03 7.25 4.25; O 7.87 7.73 2.09; C 9.52 1.56 4.41; C 8.78 0.78 3.34; O 9.25 0.88 2.16; C 7.67 0.01 3.74; C 6.78 -0.74 2.98; C 5.63 -1.42 3.65; O 6.82 -0.82 1.67; C 6.90 3.78 4.21; C 6.63 3.93 2.74; O 6.64 5.09 2.22; C 6.25 2.74 1.99; C 4.79 2.37 2.03; C 3.86 3.16 2.92; O 4.48 1.07 1.99; C 13.17 2.71 2.90; C 13.36 1.45 2.08; O 14.63 1.07 1.98; C 12.26 0.47 2.21; C 12.72 -0.81 2.70; C 12.37 -1.20 4.11; O 13.54 -1.50 2.06; C 2.70 5.92 4.22; C 2.47 6.01 2.74; O 1.52 5.37 2.21; C 3.39 6.79 1.91; C 3.50 8.24 2.05; C 2.72 9.02 3.07; O 4.71 8.80 1.76"}}, {"copies": 7, "per_nm²": 4.4, "each_further_copy_eV": {"rev-vdW-DF2": 6.25, "r²SCAN+rVV10": 6.71, "optB88-vdW": 5.9, "RPBE": 9.07, "range": "3.17 eV, 45% of their mean size (0.81 eV without RPBE)", "signs": "agree"}, "mean_of_all_copies_eV": {"rev-vdW-DF2": 4.59, "r²SCAN+rVV10": 4.96, "optB88-vdW": 4.37, "RPBE": 7.42}, "in_rev-vdW-DF2": {"copies_by_their_bonds": {"C to 1 Ru; H to 1 Ru; O to 1 Ru (×2)": 2, "C to 1 Ru; C to 2 Ru; O to 1 Ru; O to 2 Ru": 1, "C to 1 Ru (×2); C to 2 Ru; H to 1 Ru; O to 1 Ru (×2)": 1, "O to 1 Ru (×2)": 1, "O to 1 Ru; O to 2 Ru": 1, "O to 1 Ru": 1}, "bonds_to_the_slab_Å": {"C–Ru": "2.12 to 2.49", "H–Ru": "1.78 to 1.86", "O–Ru": "2.04 to 2.26"}, "to_the_nearest_other_copy_Å": "2.49 to 2.92", "mean_bader_charge_e": -0.67, "work_function_eV": 3.12, "largest_move_of_a_slab_atom_Å": 0.09, "structure_Å": "C 10.87 1.49 4.23; C 11.05 1.51 2.74; O 12.04 0.97 2.19; C 10.05 2.19 1.92; C 9.98 3.66 2.00; C 10.65 4.46 3.08; O 8.76 4.22 1.67; C -1.50 10.19 2.39; C -2.75 10.87 1.97; O -3.88 10.18 2.02; C -2.85 12.33 2.08; C -4.13 12.60 2.76; C -4.03 12.57 4.27; O -5.24 12.62 2.18; C 3.14 7.01 4.29; C 3.20 6.77 2.80; O 2.91 7.78 2.08; C 3.55 5.53 2.17; C 3.33 4.28 2.84; C 3.51 4.04 4.32; O 3.03 3.25 2.15; C 9.72 7.92 4.28; C 9.46 7.71 2.81; O 10.52 7.56 2.11; C 8.17 7.62 2.21; C 6.90 7.69 2.85; C 6.70 7.77 4.35; O 5.82 7.61 2.17; C 6.82 10.88 4.28; C 5.84 10.42 3.23; O 6.33 10.27 2.08; C 4.50 10.24 3.68; C 3.28 10.31 3.02; C 1.99 10.36 3.78; O 3.10 10.47 1.75; C 0.28 3.28 3.61; C 0.18 4.62 2.98; O 0.11 4.64 1.67; C 0.10 5.75 3.77; C -0.04 7.13 3.42; C -0.20 8.02 4.64; O -0.01 7.64 2.26; C 7.43 1.13 6.29; C 6.79 1.41 4.93; O 6.02 0.54 4.47; C 7.06 2.68 4.35; C 6.55 3.27 3.18; C 6.63 4.76 3.15; O 5.98 2.66 2.21"}}, {"copies": 8, "per_nm²": 5.0, "each_further_copy_eV": {"rev-vdW-DF2": 7.76, "r²SCAN+rVV10": 8.35, "optB88-vdW": 7.47, "RPBE": 9.5, "range": "2.03 eV, 25% of their mean size (0.88 eV without RPBE)", "signs": "agree"}, "mean_of_all_copies_eV": {"rev-vdW-DF2": 4.99, "r²SCAN+rVV10": 5.39, "optB88-vdW": 4.76, "RPBE": 7.68}, "in_rev-vdW-DF2": {"copies_by_their_bonds": {"O to 1 Ru; O to 3 Ru": 2, "C to 2 Ru; H to 1 Ru; O to 1 Ru (×2)": 1, "C to 1 Ru; O to 1 Ru": 1, "C to 1 Ru (×2); C to 2 Ru; H to 1 Ru; O to 1 Ru (×2)": 1, "O to 1 Ru": 1, "C to 1 Ru; H to 1 Ru; O to 1 Ru": 1, "H to 1 Ru; O to 1 Ru": 1}, "bonds_to_the_slab_Å": {"C–Ru": "2.16 to 2.52", "H–Ru": "1.82 to 1.96", "O–Ru": "2.03 to 2.39"}, "to_the_nearest_other_copy_Å": "2.57 to 2.81", "mean_bader_charge_e": -0.57, "work_function_eV": 4.15, "largest_move_of_a_slab_atom_Å": 0.11, "structure_Å": "C -1.25 1.85 4.21; C -1.41 1.93 2.73; O -1.43 0.86 2.08; C -1.34 3.18 1.97; C -1.66 4.44 2.63; C -2.32 4.56 3.96; O -1.39 5.51 2.03; C 7.76 2.98 2.42; C 7.08 1.78 3.01; O 6.78 0.80 2.22; C 6.82 1.91 4.38; C 6.59 1.01 5.47; C 6.38 1.70 6.81; O 6.59 -0.24 5.42; C 8.55 6.25 4.28; C 8.72 6.39 2.79; O 9.35 5.53 2.13; C 7.96 7.47 2.14; C 6.62 6.91 1.94; C 5.42 7.71 2.26; O 6.52 5.59 1.96; C 3.92 0.44 4.41; C 3.99 1.47 3.32; O 4.10 1.09 2.12; C 3.91 2.82 3.76; C 4.05 3.99 3.05; C 4.29 5.22 3.88; O 4.06 4.05 1.73; C 10.46 -1.47 2.54; C 9.89 -0.21 3.10; O 9.54 0.70 2.24; C 9.85 -0.15 4.49; C 9.63 0.91 5.42; C 9.67 0.50 6.89; O 9.47 2.12 5.13; C -3.58 9.86 2.44; C -2.81 8.73 3.00; O -2.28 7.92 2.14; C -2.69 8.74 4.39; C -1.85 8.01 5.31; C -1.81 8.60 6.72; O -1.16 7.02 5.03; C 1.16 4.89 4.38; C 1.33 5.88 3.26; O 1.42 5.40 2.09; C 1.30 7.24 3.65; C 1.11 8.37 2.89; C 0.58 9.60 3.50; O 1.32 8.41 1.58; C -5.55 12.29 2.51; C -6.25 11.07 3.03; O -6.71 10.23 2.17; C -6.28 10.89 4.42; C -6.79 9.81 5.21; C -6.58 9.92 6.72; O -7.37 8.79 4.79"}}], "denser_layers": "The search stopped once further copies bound over 3.5 eV more weakly than a lone one on PET-MAD. Beyond 7 in the cell further copies bind over 3.5 eV more weakly than a lone one in rev-vdW-DF2, so those rows are forced packings. A real layer may saturate well before that.", "whether_the_methods_agree_on_further_copies": {"margin_eV": 0.05, "on_each_member's_sign": {"agree": 8, "disagree": 0}, "on_each_pair's_order": {"agree": 23, "disagree": 3, "too_close_to_tell": 2}}, "run_times": ["a search for a fragment's layers with the learned potential PET-MAD (226 atoms): 8,138 s on 16 vCPUs (AMD EPYC).", "anneals by molecular dynamics, and relaxations with a learned potential, and not DFT, 8 runs (114 to 212 atoms): 108 to 146 s each on one shared H100.", "relaxations with a learned potential, and not DFT, 8 runs (114 to 212 atoms): 2 to 5 s each on one shared H100.", "rev-vdW-DF2 relaxation of a slab in our DFT code, 34 runs (100 to 212 atoms): 82 to 1,219 s each on 16 vCPUs (AMD EPYC, Intel Xeon).", "rev-vdW-DF2 single point on a slab in our DFT code, with a search for lower electronic states, 5 runs (100 to 142 atoms): 43 to 1,397 s each on 16 vCPUs (AMD EPYC, Intel Xeon).", "r²SCAN+rVV10 single point on a slab in our DFT code, with a search for lower electronic states, 8 runs (100 to 198 atoms): 330 to 777 s each on 16 vCPUs (AMD EPYC, Intel Xeon).", "optB88-vdW single point on a slab in our DFT code, with a search for lower electronic states, 8 runs (100 to 198 atoms): 94 to 219 s each on 16 vCPUs (AMD EPYC).", "RPBE single point on a slab in our DFT code, with a search for lower electronic states, 8 runs (100 to 198 atoms): 73 to 151 s each on 16 vCPUs (AMD EPYC).", "a run of our DFT code that needed more memory, 4 runs (156 to 198 atoms): 339 to 417 s each on 16 vCPUs (AMD EPYC, Intel Xeon).", "rev-vdW-DF2 single point on a slab in our DFT code, with a search for lower electronic states, 5 runs (156 to 212 atoms): 473 to 546 s each on 32 vCPUs (AMD EPYC).", "r²SCAN+rVV10 single point on a slab in our DFT code, with a search for lower electronic states (212 atoms): 286 s on 32 vCPUs (AMD EPYC).", "optB88-vdW single point on a slab in our DFT code, with a search for lower electronic states (212 atoms): 87 s on 32 vCPUs (AMD EPYC).", "RPBE single point on a slab in our DFT code, with a search for lower electronic states (212 atoms): 70 s on 32 vCPUs (AMD EPYC)."]}